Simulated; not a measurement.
{"formula": "NiPt6Cu", "space_group": "C2/m", "property": "orbital make-up of the electronic states", "method": {"name": "r²SCAN, with Löwdin's projections of the states", "program": "our DFT code", "known_error": "In our tests on 61 crystals, our DFT code and VASP agreed within 0.05 eV on a centre and 1 point on a share nine times in ten, but another choice of orbitals often changes a share by 10 to 60% of itself, and typically moves a centre by 0.1 eV, or by 0.3 for an early metal's d and 0.7 for a metal's p."}, "notes": ["Our DFT code projects the states on free atoms' orbitals, made orthogonal by Löwdin's method, and our own script averages over energy, so counts and shares are approximate.", "A shell's centre is the mean energy of the middle 80% of its filled states, over all its element's atoms, and its marks are the means around their 10% and 90% points. Its count includes its share of the bonds, so a formally empty shell has one too.", "Energies are from the Fermi level, and states are counted down to −12 eV. A shell may have gaps between its marks, so its centre is a mean and needn't be a level. Weight in a distant band can pull a mark far out, and the centre too.", "Densities of states are of both spins, and are converged to about 5%, except beside narrow peaks and in dips. Those at the Fermi level are averaged over about 0.1 eV, so beside a steep edge they take in its tail.", "The rest of the states lies in shells that aren't named, such as most elements' outer s, or in no orbital, as between the atoms. Most metals' empty p shells aren't projected on, so their neighbours' counts and shares take in part of that weight.", "These states are calculated without spin–orbit coupling, which would split Pt 5d.", "The remaining notes are on the crystal's structure and ground state.", "r²SCAN can give a metal moments that are too large, or that the real one lacks, and can choose the wrong order."], "values": {"filled_shells": {"Ni 3d": {"electrons_per_atom": 8.7, "centre_eV": -2.17, "lower_mark_eV": -4.4, "upper_mark_eV": -0.6}, "Pt 5d": {"electrons_per_atom": 9.0, "centre_eV": -3.52, "lower_mark_eV": -6.1, "upper_mark_eV": -0.8}, "Cu 3d": {"electrons_per_atom": 9.7, "centre_eV": -2.41, "lower_mark_eV": -4.2, "upper_mark_eV": -1.1}}, "states_at_the_fermi_level_per_eV_per_atom": 1.08, "mean_states_per_eV_per_atom_in_ranges_from_the_fermi_level": {"−1.5 to 0 eV": 1.34, "−0.3 to 0 eV": 1.16, "0 to 0.3 eV": 0.98, "0 to 1.5 eV": 0.55}, "shares_at_the_fermi_level_percent": {"Pt 5d": 78, "Ni 3d": 12, "Cu 3d": 3, "the rest": 7}, "states_at_the_fermi_level_per_eV_per_atom_of_its_element": {"Ni 3d": 1.04, "Pt 5d": 1.13, "Cu 3d": 0.27}}, "structure": {"cell": {"a": 8.639, "b": 3.874, "c": 7.686, "beta": 116.26}, "sites": [["Ni", "2a", 0, 0, 0], ["Pt", "4i", 0.2501, 0, 0.3755], ["Pt", "4i", 0.2443, 0, 0.8732], ["Pt", "4i", 0.4982, 0, 0.7544], ["Cu", "2c", 0, 0, 0.5]], "relaxed_in": "r²SCAN", "starting_structure": "a calculated one from the Alexandria database"}, "ground_state": {"method": "r²SCAN", "program": "our DFT code", "energy_above_hull_meV_per_atom": 43, "magnetic_order": "ferromagnetic"}, "notes_on_the_results": {"notes": ["Within 1.5 eV of the Fermi level the density of states, per eV and atom and averaged over about 0.1 eV, is highest (1.69) at −1.40 eV. Within 1.5 eV of the Fermi level it is lowest (0.24) at the upper end of that range."]}, "run_times": {"this_property": ["Our DFT code, r²SCAN single point with density of states (8 atoms, 10×10×10 k-mesh, 19×19×19 k-mesh for the density of states, spin-polarised): 6.4 min on 16 vCPUs (Intel Xeon)."]}}